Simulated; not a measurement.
{"formula": "CsHoMnCl6", "space_group": "P312", "property": "Bader charges", "method": {"name": "r²SCAN+U+rVV10 (U = 1.7 eV on Mn), with Bader's analysis of the density", "program": "our DFT code", "known_error": "In our tests on ten compounds of lanthanides with 4f in the core, our DFT code's charge on the lanthanide was 0.03 to 0.08 e higher than VASP's, and no other element's differed by more."}, "notes": ["A Bader charge is not an oxidation state: in a salt it's usually smaller, and in an alloy it also counts how the atoms share the space.", "Our own script averages the atoms' charges, and gives any maximum of the density on a bond between two like atoms of a non-metal or metalloid to those atoms.", "The remaining notes are on the crystal's structure and ground state.", "Ho is calculated as trivalent, with its 4f electrons held in the core, so their moment and levels are left out. Its PAW file is pslibrary's, regenerated with an added f projector that was set by agreement with VASP.", "In our tests on five chlorides and bromides, the gap in r²SCAN with a U was up to 1.5 eV too narrow.", "r²SCAN+U+rVV10 can choose the wrong magnetic order, or give one to a crystal that really has none."], "caution": "The crystal's structure or ground state is in some doubt; see the notes after the results.", "values": {"mean_charges_e": {"Cs": 0.9, "Ho": 2.13, "Mn": 1.46, "Cl": -0.75}, "mean_basin_volumes_Å3": {"Cs": 39.1, "Ho": 14.6, "Mn": 11.3, "Cl": 33.5}}, "structure": {"cell": {"a": 6.705, "c": 7.647}, "sites": [["Cs", "1a", 0, 0, 0], ["Ho", "1d", "1/3", "2/3", 0.5], ["Mn", "1f", "2/3", "1/3", 0.5], ["Cl", "6l", 0.3783, 0.0084, 0.3053]], "relaxed_in": "r²SCAN+U+rVV10 (U = 1.7 eV on Mn)", "starting_structure": "a calculated one from the Alexandria database"}, "ground_state": {"method": "r²SCAN+U+rVV10", "program": "our DFT code", "energy_above_hull_meV_per_atom": 41, "magnetic_order_without_4f_moments": "ferromagnetic", "kind_of_order_is_decided_in_this_method": false}, "notes_on_the_results": {"notes": ["The basins leave out 11% of the cell, where the density is under 0.001 electrons per bohr³.", "The remaining notes are on the crystal's structure and ground state.", "The magnetic order is undecided, since the lowest states are too close to rank with confidence.", "The gap depends on the order: in r²SCAN+U+rVV10 and on the same k-points, another state, with opposed spins and no net moment, has a gap that is 0.07 eV wider."]}, "run_times": {"this_property": ["Our DFT code, r²SCAN+U+rVV10 single point with Bader charges (9 atoms, 192 k-points, spin-polarised): 16 s on 16 vCPUs (AMD EPYC)."]}}